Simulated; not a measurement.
{"series": "on hydroxylated monoclinic HfO₂(-111), with 2.3 terminal OH and 2.3 bridging OH per nm²: a precursor of Al binds at O–H and loses Me as CH₄", "what_changes": "the rest of the precursor", "about": "These values are gathered from the members' own records, and the series may have further members that aren't given here. A pair of members is compared in the methods that have both. The methods disagree on it if two put it in opposite orders, each by more than any stated margin, and it's otherwise too close to tell if one is within that margin. Signs are counted likewise. A percentage is null where the mean size is within the margin. Agreement between methods doesn't show that they're right.", "quantities": [{"quantity": "the barrier from the lowest earlier minimum on the surface to the saddle, in eV", "methods_and_checks": ["Plane-wave PAW DFT on slabs in VASP 6.6.1, with no zero-point terms. A learned potential proposed the structures, r²SCAN+rVV10 converged them, and any other method is a single point on those. This sort of step missed our check against measurements. Against 4 measured apparent activation energies, of silanes with silica's OH and of water with Al–CH₃, with zero-point terms added, r²SCAN+rVV10 was off by 0.27 eV on average (31% of their mean size), and too low in 2. On the same structures the error was 0.26 eV (30%) in HSE06-D3(BJ), 0.28 eV (33%) in rev-vdW-DF2, 0.48 eV (56%) in RPBE. Of 5 differences over 0.3 eV between those cases, r²SCAN+rVV10 had the right sign in 3, and was off by 0.45 eV (55%) on average. One reference was measured in supercritical CO₂, and one is our slope through two measured rates. No barrier of a metal precursor, or on a nitride, was checked. As a rough test of energies, one molecule's ligand exchanges in r²SCAN+rVV10 released this share of a whole cycle's measured heat, which includes the film's condensation: 72% for Al₂O₃. These checks, and any counts of repeated searches, are from calculations in our DFT code, another code. On our DFT code's structures for 81 cases, VASP's barriers and energies differed from that code's by a mean 0.016 eV in r²SCAN+rVV10 (1.4% of their mean size), by 0.009 eV or less in HSE06-D3(BJ) and RPBE (under 1%), and by 0.031 eV in rev-vdW-DF2 (3%). In the 38 quickest of 64 cases that were repeated whole, r²SCAN+rVV10's values differed by a median 0.013 eV (1%). But three of those searches ended with another path or site, and had values up to fourfold, or 1.5 eV, apart. RPBE has no dispersion term, so can put a state that dispersion binds, as it does a large adsorbed molecule, far too high. The methods' agreement is therefore also counted without it."], "members": [{"member": "AlMeCl₂ monomer", "note": "Its own record lists a doubt.", "r²SCAN+rVV10": 0.79, "HSE06-D3(BJ)": 0.84, "rev-vdW-DF2": 0.78, "RPBE": 0.81}, {"member": "AlMe₂(OiPr) monomer", "r²SCAN+rVV10": 0.66, "HSE06-D3(BJ)": 0.68, "rev-vdW-DF2": 0.6, "RPBE": 0.55}, {"member": "AlMe₂Cl monomer", "r²SCAN+rVV10": 0.66, "HSE06-D3(BJ)": 0.69, "rev-vdW-DF2": 0.62, "RPBE": 0.64}], "agreement": {"margin": 0.03, "all methods but RPBE": {"on_each_member's_sign": {"agree": 3, "disagree": 0}, "on_each_pair's_order": {"agree": 2, "disagree": 0, "too_close_to_tell": 1}}, "all methods": {"on_each_member's_sign": {"agree": 3, "disagree": 0}, "on_each_pair's_order": {"agree": 2, "disagree": 0, "too_close_to_tell": 1}}, "HSE06-D3(BJ) against r²SCAN+rVV10": {"on_each_member's_sign": {"agree": 3, "disagree": 0}, "on_each_pair's_order": {"agree": 2, "disagree": 0, "too_close_to_tell": 1}, "mean_difference": 0.0333, "mean_absolute_difference_as_percent_of_the_mean_size": 4.7, "mean_absolute_difference_in_changes_between_members_as_percent_of_their_mean_size": 23.1}, "rev-vdW-DF2 against r²SCAN+rVV10": {"on_each_member's_sign": {"agree": 3, "disagree": 0}, "on_each_pair's_order": {"agree": 2, "disagree": 0, "too_close_to_tell": 1}, "mean_difference": -0.0367, "mean_absolute_difference_as_percent_of_the_mean_size": 5.2, "mean_absolute_difference_in_changes_between_members_as_percent_of_their_mean_size": 38.5}, "RPBE against r²SCAN+rVV10": {"on_each_member's_sign": {"agree": 3, "disagree": 0}, "on_each_pair's_order": {"agree": 2, "disagree": 0, "too_close_to_tell": 1}, "mean_difference": -0.0367, "mean_absolute_difference_as_percent_of_the_mean_size": 7.1, "mean_absolute_difference_in_changes_between_members_as_percent_of_their_mean_size": 100.0}}}, {"quantity": "the largest rise on the whole way from the reactants to the products, any desorption included, in eV", "methods_and_checks": ["Plane-wave PAW DFT on slabs in VASP 6.6.1, with no zero-point terms. A learned potential proposed the structures, r²SCAN+rVV10 converged them, and any other method is a single point on those. This sort of step missed our check against measurements. Against 4 measured apparent activation energies, of silanes with silica's OH and of water with Al–CH₃, with zero-point terms added, r²SCAN+rVV10 was off by 0.27 eV on average (31% of their mean size), and too low in 2. On the same structures the error was 0.26 eV (30%) in HSE06-D3(BJ), 0.28 eV (33%) in rev-vdW-DF2, 0.48 eV (56%) in RPBE. Of 5 differences over 0.3 eV between those cases, r²SCAN+rVV10 had the right sign in 3, and was off by 0.45 eV (55%) on average. One reference was measured in supercritical CO₂, and one is our slope through two measured rates. No barrier of a metal precursor, or on a nitride, was checked. As a rough test of energies, one molecule's ligand exchanges in r²SCAN+rVV10 released this share of a whole cycle's measured heat, which includes the film's condensation: 72% for Al₂O₃. These checks, and any counts of repeated searches, are from calculations in our DFT code, another code. On our DFT code's structures for 81 cases, VASP's barriers and energies differed from that code's by a mean 0.016 eV in r²SCAN+rVV10 (1.4% of their mean size), by 0.009 eV or less in HSE06-D3(BJ) and RPBE (under 1%), and by 0.031 eV in rev-vdW-DF2 (3%). In the 38 quickest of 64 cases that were repeated whole, r²SCAN+rVV10's values differed by a median 0.013 eV (1%). But three of those searches ended with another path or site, and had values up to fourfold, or 1.5 eV, apart. RPBE has no dispersion term, so can put a state that dispersion binds, as it does a large adsorbed molecule, far too high. The methods' agreement is therefore also counted without it."], "members": [{"member": "AlMeCl₂ monomer", "note": "Its own record lists a doubt.", "r²SCAN+rVV10": 0.79, "HSE06-D3(BJ)": 0.84, "rev-vdW-DF2": 0.78, "RPBE": 0.81}, {"member": "AlMe₂(OiPr) monomer", "r²SCAN+rVV10": 0.66, "HSE06-D3(BJ)": 0.68, "rev-vdW-DF2": 0.6, "RPBE": 0.55}, {"member": "AlMe₂Cl monomer", "r²SCAN+rVV10": 0.66, "HSE06-D3(BJ)": 0.69, "rev-vdW-DF2": 0.62, "RPBE": 0.64}], "agreement": {"margin": 0.03, "all methods but RPBE": {"on_each_member's_sign": {"agree": 3, "disagree": 0}, "on_each_pair's_order": {"agree": 2, "disagree": 0, "too_close_to_tell": 1}}, "all methods": {"on_each_member's_sign": {"agree": 3, "disagree": 0}, "on_each_pair's_order": {"agree": 2, "disagree": 0, "too_close_to_tell": 1}}, "HSE06-D3(BJ) against r²SCAN+rVV10": {"on_each_member's_sign": {"agree": 3, "disagree": 0}, "on_each_pair's_order": {"agree": 2, "disagree": 0, "too_close_to_tell": 1}, "mean_difference": 0.0333, "mean_absolute_difference_as_percent_of_the_mean_size": 4.7, "mean_absolute_difference_in_changes_between_members_as_percent_of_their_mean_size": 23.1}, "rev-vdW-DF2 against r²SCAN+rVV10": {"on_each_member's_sign": {"agree": 3, "disagree": 0}, "on_each_pair's_order": {"agree": 2, "disagree": 0, "too_close_to_tell": 1}, "mean_difference": -0.0367, "mean_absolute_difference_as_percent_of_the_mean_size": 5.2, "mean_absolute_difference_in_changes_between_members_as_percent_of_their_mean_size": 38.5}, "RPBE against r²SCAN+rVV10": {"on_each_member's_sign": {"agree": 3, "disagree": 0}, "on_each_pair's_order": {"agree": 2, "disagree": 0, "too_close_to_tell": 1}, "mean_difference": -0.0367, "mean_absolute_difference_as_percent_of_the_mean_size": 7.1, "mean_absolute_difference_in_changes_between_members_as_percent_of_their_mean_size": 100.0}}}, {"quantity": "the saddle's energy from the gas, in eV", "methods_and_checks": ["Plane-wave PAW DFT on slabs in VASP 6.6.1, with no zero-point terms. A learned potential proposed the structures, r²SCAN+rVV10 converged them, and any other method is a single point on those. This sort of step missed our check against measurements. Against 4 measured apparent activation energies, of silanes with silica's OH and of water with Al–CH₃, with zero-point terms added, r²SCAN+rVV10 was off by 0.27 eV on average (31% of their mean size), and too low in 2. On the same structures the error was 0.26 eV (30%) in HSE06-D3(BJ), 0.28 eV (33%) in rev-vdW-DF2, 0.48 eV (56%) in RPBE. Of 5 differences over 0.3 eV between those cases, r²SCAN+rVV10 had the right sign in 3, and was off by 0.45 eV (55%) on average. One reference was measured in supercritical CO₂, and one is our slope through two measured rates. No barrier of a metal precursor, or on a nitride, was checked. As a rough test of energies, one molecule's ligand exchanges in r²SCAN+rVV10 released this share of a whole cycle's measured heat, which includes the film's condensation: 72% for Al₂O₃. These checks, and any counts of repeated searches, are from calculations in our DFT code, another code. On our DFT code's structures for 81 cases, VASP's barriers and energies differed from that code's by a mean 0.016 eV in r²SCAN+rVV10 (1.4% of their mean size), by 0.009 eV or less in HSE06-D3(BJ) and RPBE (under 1%), and by 0.031 eV in rev-vdW-DF2 (3%). In the 38 quickest of 64 cases that were repeated whole, r²SCAN+rVV10's values differed by a median 0.013 eV (1%). But three of those searches ended with another path or site, and had values up to fourfold, or 1.5 eV, apart. RPBE has no dispersion term, so can put a state that dispersion binds, as it does a large adsorbed molecule, far too high. The methods' agreement is therefore also counted without it."], "members": [{"member": "AlMeCl₂ monomer", "note": "Its own record lists a doubt.", "r²SCAN+rVV10": -2.33, "HSE06-D3(BJ)": -2.38, "rev-vdW-DF2": -1.91, "RPBE": -0.5}, {"member": "AlMe₂(OiPr) monomer", "r²SCAN+rVV10": -2.72, "HSE06-D3(BJ)": -2.71, "rev-vdW-DF2": -2.22, "RPBE": -0.36}, {"member": "AlMe₂Cl monomer", "r²SCAN+rVV10": -2.0, "HSE06-D3(BJ)": -2.02, "rev-vdW-DF2": -1.58, "RPBE": -0.13}], "agreement": {"margin": 0.03, "all methods but RPBE": {"on_each_member's_sign": {"agree": 3, "disagree": 0}, "on_each_pair's_order": {"agree": 3, "disagree": 0}}, "all methods": {"on_each_member's_sign": {"agree": 3, "disagree": 0}, "on_each_pair's_order": {"agree": 2, "disagree": 1}}, "HSE06-D3(BJ) against r²SCAN+rVV10": {"on_each_member's_sign": {"agree": 3, "disagree": 0}, "on_each_pair's_order": {"agree": 3, "disagree": 0}, "mean_difference": -0.02, "mean_absolute_difference_as_percent_of_the_mean_size": 1.1, "mean_absolute_difference_in_changes_between_members_as_percent_of_their_mean_size": 8.3}, "rev-vdW-DF2 against r²SCAN+rVV10": {"on_each_member's_sign": {"agree": 3, "disagree": 0}, "on_each_pair's_order": {"agree": 3, "disagree": 0}, "mean_difference": 0.447, "mean_absolute_difference_as_percent_of_the_mean_size": 19.0, "mean_absolute_difference_in_changes_between_members_as_percent_of_their_mean_size": 11.1}, "RPBE against r²SCAN+rVV10": {"on_each_member's_sign": {"agree": 3, "disagree": 0}, "on_each_pair's_order": {"agree": 2, "disagree": 1}, "mean_difference": 2.02, "mean_absolute_difference_as_percent_of_the_mean_size": 86.0, "mean_absolute_difference_in_changes_between_members_as_percent_of_their_mean_size": 73.6}}}, {"quantity": "the adsorption energy, in eV", "methods_and_checks": ["Plane-wave PAW DFT on slabs in VASP 6.6.1, with no zero-point terms. A learned potential proposed the structures, r²SCAN+rVV10 converged them, and any other method is a single point on those. This sort of step missed our check against measurements. Against 4 measured apparent activation energies, of silanes with silica's OH and of water with Al–CH₃, with zero-point terms added, r²SCAN+rVV10 was off by 0.27 eV on average (31% of their mean size), and too low in 2. On the same structures the error was 0.26 eV (30%) in HSE06-D3(BJ), 0.28 eV (33%) in rev-vdW-DF2, 0.48 eV (56%) in RPBE. Of 5 differences over 0.3 eV between those cases, r²SCAN+rVV10 had the right sign in 3, and was off by 0.45 eV (55%) on average. One reference was measured in supercritical CO₂, and one is our slope through two measured rates. No barrier of a metal precursor, or on a nitride, was checked. As a rough test of energies, one molecule's ligand exchanges in r²SCAN+rVV10 released this share of a whole cycle's measured heat, which includes the film's condensation: 72% for Al₂O₃. These checks, and any counts of repeated searches, are from calculations in our DFT code, another code. On our DFT code's structures for 81 cases, VASP's barriers and energies differed from that code's by a mean 0.016 eV in r²SCAN+rVV10 (1.4% of their mean size), by 0.009 eV or less in HSE06-D3(BJ) and RPBE (under 1%), and by 0.031 eV in rev-vdW-DF2 (3%). In the 38 quickest of 64 cases that were repeated whole, r²SCAN+rVV10's values differed by a median 0.013 eV (1%). But three of those searches ended with another path or site, and had values up to fourfold, or 1.5 eV, apart. RPBE has no dispersion term, so can put a state that dispersion binds, as it does a large adsorbed molecule, far too high. The methods' agreement is therefore also counted without it."], "members": [{"member": "AlMeCl₂ monomer", "note": "Its own record lists a doubt.", "r²SCAN+rVV10": -3.12, "HSE06-D3(BJ)": -3.23, "rev-vdW-DF2": -2.69, "RPBE": -1.31}, {"member": "AlMe₂(OiPr) monomer", "r²SCAN+rVV10": -3.38, "HSE06-D3(BJ)": -3.39, "rev-vdW-DF2": -2.83, "RPBE": -0.91}, {"member": "AlMe₂Cl monomer", "r²SCAN+rVV10": -2.66, "HSE06-D3(BJ)": -2.7, "rev-vdW-DF2": -2.2, "RPBE": -0.77}], "agreement": {"margin": 0.03, "all methods but RPBE": {"on_each_member's_sign": {"agree": 3, "disagree": 0}, "on_each_pair's_order": {"agree": 3, "disagree": 0}}, "all methods": {"on_each_member's_sign": {"agree": 3, "disagree": 0}, "on_each_pair's_order": {"agree": 2, "disagree": 1}}, "HSE06-D3(BJ) against r²SCAN+rVV10": {"on_each_member's_sign": {"agree": 3, "disagree": 0}, "on_each_pair's_order": {"agree": 3, "disagree": 0}, "mean_difference": -0.0533, "mean_absolute_difference_as_percent_of_the_mean_size": 1.7, "mean_absolute_difference_in_changes_between_members_as_percent_of_their_mean_size": 13.9}, "rev-vdW-DF2 against r²SCAN+rVV10": {"on_each_member's_sign": {"agree": 3, "disagree": 0}, "on_each_pair's_order": {"agree": 3, "disagree": 0}, "mean_difference": 0.48, "mean_absolute_difference_as_percent_of_the_mean_size": 15.7, "mean_absolute_difference_in_changes_between_members_as_percent_of_their_mean_size": 16.7}, "RPBE against r²SCAN+rVV10": {"on_each_member's_sign": {"agree": 3, "disagree": 0}, "on_each_pair's_order": {"agree": 2, "disagree": 1}, "mean_difference": 2.06, "mean_absolute_difference_as_percent_of_the_mean_size": 67.4, "mean_absolute_difference_in_changes_between_members_as_percent_of_their_mean_size": 91.7}}}, {"quantity": "the reaction energy, in eV", "methods_and_checks": ["Plane-wave PAW DFT on slabs in VASP 6.6.1, with no zero-point terms. A learned potential proposed the structures, r²SCAN+rVV10 converged them, and any other method is a single point on those. This sort of step missed our check against measurements. Against 4 measured apparent activation energies, of silanes with silica's OH and of water with Al–CH₃, with zero-point terms added, r²SCAN+rVV10 was off by 0.27 eV on average (31% of their mean size), and too low in 2. On the same structures the error was 0.26 eV (30%) in HSE06-D3(BJ), 0.28 eV (33%) in rev-vdW-DF2, 0.48 eV (56%) in RPBE. Of 5 differences over 0.3 eV between those cases, r²SCAN+rVV10 had the right sign in 3, and was off by 0.45 eV (55%) on average. One reference was measured in supercritical CO₂, and one is our slope through two measured rates. No barrier of a metal precursor, or on a nitride, was checked. As a rough test of energies, one molecule's ligand exchanges in r²SCAN+rVV10 released this share of a whole cycle's measured heat, which includes the film's condensation: 72% for Al₂O₃. These checks, and any counts of repeated searches, are from calculations in our DFT code, another code. On our DFT code's structures for 81 cases, VASP's barriers and energies differed from that code's by a mean 0.016 eV in r²SCAN+rVV10 (1.4% of their mean size), by 0.009 eV or less in HSE06-D3(BJ) and RPBE (under 1%), and by 0.031 eV in rev-vdW-DF2 (3%). In the 38 quickest of 64 cases that were repeated whole, r²SCAN+rVV10's values differed by a median 0.013 eV (1%). But three of those searches ended with another path or site, and had values up to fourfold, or 1.5 eV, apart. RPBE has no dispersion term, so can put a state that dispersion binds, as it does a large adsorbed molecule, far too high. The methods' agreement is therefore also counted without it."], "members": [{"member": "AlMeCl₂ monomer", "note": "Its own record lists a doubt.", "r²SCAN+rVV10": -3.77, "HSE06-D3(BJ)": -3.8, "rev-vdW-DF2": -3.43, "RPBE": -2.75}, {"member": "AlMe₂(OiPr) monomer", "r²SCAN+rVV10": -4.32, "HSE06-D3(BJ)": -4.31, "rev-vdW-DF2": -3.94, "RPBE": -2.88}, {"member": "AlMe₂Cl monomer", "r²SCAN+rVV10": -3.73, "HSE06-D3(BJ)": -3.74, "rev-vdW-DF2": -3.42, "RPBE": -2.73}], "agreement": {"margin": 0.03, "all methods but RPBE": {"on_each_member's_sign": {"agree": 3, "disagree": 0}, "on_each_pair's_order": {"agree": 2, "disagree": 0, "too_close_to_tell": 1}}, "all methods": {"on_each_member's_sign": {"agree": 3, "disagree": 0}, "on_each_pair's_order": {"agree": 2, "disagree": 0, "too_close_to_tell": 1}}, "HSE06-D3(BJ) against r²SCAN+rVV10": {"on_each_member's_sign": {"agree": 3, "disagree": 0}, "on_each_pair's_order": {"agree": 3, "disagree": 0}, "mean_difference": -0.01, "mean_absolute_difference_as_percent_of_the_mean_size": 0.4, "mean_absolute_difference_in_changes_between_members_as_percent_of_their_mean_size": 6.8}, "rev-vdW-DF2 against r²SCAN+rVV10": {"on_each_member's_sign": {"agree": 3, "disagree": 0}, "on_each_pair's_order": {"agree": 2, "disagree": 0, "too_close_to_tell": 1}, "mean_difference": 0.343, "mean_absolute_difference_as_percent_of_the_mean_size": 8.7, "mean_absolute_difference_in_changes_between_members_as_percent_of_their_mean_size": 11.9}, "RPBE against r²SCAN+rVV10": {"on_each_member's_sign": {"agree": 3, "disagree": 0}, "on_each_pair's_order": {"agree": 2, "disagree": 0, "too_close_to_tell": 1}, "mean_difference": 1.15, "mean_absolute_difference_as_percent_of_the_mean_size": 29.3, "mean_absolute_difference_in_changes_between_members_as_percent_of_their_mean_size": 74.6}}}]}